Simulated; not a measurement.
{"formula": "C4H2Cl2N2S", "space_group": "P2_1/c", "property": "refractive index and optical absorption", "method": {"name": "r²SCAN+rVV10 by independent particles, moved to HSE06's gap, without excitons, local fields, phonons or spin–orbit coupling", "program": "dft", "known_error": "In our tests on three crystals of molecules or rare-gas atoms the refractive index was 6 to 9% too high, partly because their relaxed cells are denser than the measured ones."}, "notes": ["Local fields, which are strong in a molecule or a molecular ion, would lower the index most along its bonds, and can halve the birefringence.", "The onsets rest on HSE06's gap, which is too narrow in such crystals, and leave out excitons, which lower a real edge and so take back much of that error, or reverse it. In our two tests, that gap lay 0.3 and 0.4 eV above the measured edge of absorption.", "Coordinates of k are in the reciprocal axes of the conventional cell.", "The remaining notes are on the crystal's structure and ground state.", "In a crystal of molecules, the gap in r²SCAN+rVV10 was typically 35 to 45% narrower than by G₀W₀ in our tests."], "structure": {"cell": {"a": 3.752, "b": 17.541, "c": 9.522, "beta": 98.4}, "sites": [["C", "4e", 0.0397, 0.0587, 0.2798], ["C", "4e", 0.0585, 0.1965, 0.3261], ["C", "4e", 0.092, 0.6346, 0.2686], ["C", "4e", 0.325, 0.6462, 0.3882], ["H", "4e", 0.4169, 0.7026, 0.4218], ["H", "4e", 0.4245, 0.5985, 0.4544], ["N", "4e", 0.2531, 0.042, 0.3923], ["N", "4e", 0.2719, 0.1904, 0.4428], ["S", "4e", 0.4182, 0.1074, 0.5071], ["Cl", "4e", 0.065, 0.7111, 0.726], ["Cl", "4e", 0.1094, 0.0182, 0.8284]], "relaxed_in": "r²SCAN+rVV10", "starting_structure": "a measured one from the Crystallography Open Database"}, "values": {"refractive_index_at_long_wavelengths": 2.0, "electronic_permittivity": 4.09, "refractive_index_at_589_nm": 2.12, "refractive_index_at_589_nm_by_polarisation": {"at 31° from a": 1.62, "along b": 2.08, "at 40° from c": 2.66}, "birefringence_at_long_wavelengths": 0.798, "birefringence_at_589_nm": 1.04, "abbe_number": 8.9, "onset_of_direct_absorption_at_1_per_μm_eV": 3.45, "onset_above_band_gap_eV": 0.09, "onset_of_direct_absorption_at_10_per_μm_eV": 3.48, "direct_absorption_at_589_nm_per_μm": 0, "efficiency_of_an_ideal_solar_cell_0.5_μm_thick_by_direct_absorption_percent": 1.4}, "ground_state": {"method": "r²SCAN+rVV10", "program": "dft", "energy_above_hull_meV_per_atom": 357, "magnetic_order": "none"}, "notes_on_the_results": {"notes": ["Every transition is moved up by 0.73 eV, which makes the least direct gap 3.45 eV, as in HSE06. The band gap in HSE06 is 3.36 eV, and without phonons nothing is absorbed between the two.", "The transition across r²SCAN+rVV10's least direct gap, at a point near k = (0.22, 0, −0.11), is weak: its Kane energy 2|p|²/m is 0.05 eV, as a mean over polarisations. The first transition at that point whose mean Kane energy is 1 eV or more lies 0.06 eV higher. But absorption is strong just above that gap, so the transition across the least direct gap doesn't describe the edge.", "The polarisations' onsets lie close together: their spread, from where one reaches 1 per μm to where all do, is 0.07 eV.", "Up to 10 eV, the mean ε₂, smoothed by 0.1 eV, has 5 peaks, of which the lowest in energy and the most prominent are 14 at 3.7 eV, 3.2 at 6.0 eV, 1.9 at 8.3 eV and 3.7 at 9.7 eV.", "The mean indices, the absorption, its onsets and the efficiency are from n and k averaged over the three principal polarisations, whose permittivities are the eigenvalues of the complex tensor. The electronic permittivity is the mean of those eigenvalues in the static limit, and so needn't be the mean index squared.", "At photon energies where a polarisation has a negative ε₁ and an ε₂ under 0.05, it reflects light and hardly absorbs it, so its k counts as zero in the absorption, the onsets and the efficiency."]}, "run_times": {"this_property": ["HSE06 single point with band energies (44 atoms, 20 k-points, bands at 9 k-points): 79 s on 32 vCPUs (Intel Xeon).", "r²SCAN+rVV10 single point with independent-particle optics (44 atoms, 28 k-points, 228 bands, k·p interpolation between the k-points): 29 s on 16 vCPUs (AMD EPYC).", "r²SCAN+rVV10 single point with independent-particle optics (44 atoms, 28 k-points, 1 k-point for the optics, 69 empty bands): 39 s on 16 vCPUs (Intel Xeon).", "Together these used 60 vCPU-minutes."]}}